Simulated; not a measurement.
{"formula": "SrLa3Ni8", "space_group": "R3m", "property": "optical response and colour of a metal", "method": {"name": "r²SCAN", "program": "dft", "known_error": "In our tests on 21 metals, its reflectance near 633 nm missed the measured one by 4 percentage points in the median, but by 19 to 28 in copper, TiN and AuAl₂, and in an earlier test by 38 in VN."}, "notes": ["The spectrum is that of independent particles, without local fields or spin–orbit coupling. The free electrons' damping isn't calculated, but taken as 0.1 eV. The transitions between bands are smeared by 0.1 eV, and their lifetimes, which would smooth peaks and dips, are left out.", "A reflectance is a flat surface's at normal incidence, and the colour is that of its mirror reflection in daylight. They and ε are means over polarisations. The film is free-standing and has that mean ε, and the sunlight is AM1.5G. The sphere is far smaller than the wavelength, and a value for a range is a mean over photon energy. The dip is the lowest clear local minimum from 390 to 750 nm, and its place is only rough.", "r²SCAN misplaces the f levels of La, so the transitions from or to them are unreliable.", "The lowest plasmon is taken as the first energy at which ε₁ rises through zero with an ε₂ under 2, or under 5 if that zero is sharp. The strongest peak of energy loss can lie far higher. Over 8 eV ε₁ often grazes zero, so the plasmon can be many eV wide, and another zero could have counted. Its energy hasn't been tested against measurement."], "values": {"unscreened_plasma_energy_of_free_electrons_eV": 2.98, "polarisation_of_plasmon_and_onset": "none, as they are those of the mean ε", "lowest_plasmon_eV": 10.22, "interband_onset_eV": null, "reflectance_percent": {"450 nm": 56, "550 nm": 52, "633 nm": 54, "650 nm": 54}, "permittivity_at_633_nm": {"ε1": 0.49, "ε2": 21}, "dip_in_reflectance": {"wavelength_nm": 570, "reflectance_percent": 51}, "interband_ε2": {"0.5 eV": 38, "0.75 eV": 49, "1 eV": 61, "1.25 eV": 46, "1.5 eV": 31, "2 eV": 20, "3 eV": 19, "5 eV": 8.5}, "colour_CIELAB": {"L*": 78, "a*": 1, "b*": -3, "C*": 3}, "sunlight_absorbed_by_an_opaque_piece_percent": 40, "daylight_through_a_10_nm_film_percent": 21, "width_of_hyperbolic_range_eV": 0.0, "absorption_of_a_small_sphere_in_water_um2_per_um3": {"400 to 700 nm": 12, "700 to 1350 nm": 4.2}, "mean_interband_ε2_from_800_to_2500_nm": 47}, "structure": {"cell": {"a": 5.174, "c": 25.309}, "sites": [["Sr", "3a", 0, 0, 0], ["La", "3a", 0, 0, 0.1243], ["La", "3a", 0, 0, 0.5014], ["La", "3a", 0, 0, 0.6274], ["Ni", "3a", 0, 0, 0.3132], ["Ni", "3a", 0, 0, 0.8131], ["Ni", "9b", 0.166, 0.834, 0.3976], ["Ni", "9b", 0.1678, 0.8322, 0.8956]], "relaxed_in": "r²SCAN", "starting_structure": "a guess, made by putting other elements into a known structure and scaling its cell"}, "ground_state": {"method": "r²SCAN", "program": "dft", "energy_above_hull_meV_per_atom": 76, "magnetic_order": "none"}, "notes_on_the_results": {"notes": ["The mean ε₁ first rises through zero at 0.46 eV, but with an ε₂ of 48 that is too damped to count as a plasmon. The lowest zero that is sharp, or has little loss, is the plasmon at 10.22 eV.", "Up to 8 eV, the mean ε₂ of the transitions between bands has a local peak of 64 at 0.9 eV. It is already over 1 at 0.3 eV, the lowest energy that is looked at, so no onset is given. A clear window, in which it stays under 1 just above the plasmon, is looked for only where the plasmon lies under 5 eV.", "The absorption of a small sphere of it in water has no strong, clear peak between 0.5 and 5 eV, but rises to 58 μm² per μm³ by 5 eV. The sphere's plasmon needs ε₁ near −3.5 and a small ε₂.", "From 2.60 eV to 2.68 eV, ε₁ is negative for one polarisation and positive for another, and that is the widest of several such stretches. But to count as hyperbolic it has to be larger in size than ε₂ in both, and no such range is 0.05 eV wide. Within that stretch it comes nearest at 2.64 eV, where ε is −0.38 + 21i across c and 0.47 + 22i along c."]}, "run_times": {"this_property": ["r²SCAN single point with independent-particle optics (12 atoms, 338 k-points, 169-point k-mesh for the optics, 234 bands, k·p interpolation between the k-points): 5.0 min on 4 vCPUs (Intel Xeon)."]}}